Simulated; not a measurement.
{"material": "amorphous Si₆₃Al₁₅Sr₁₂Li₁₀ oxide", "nominal_atomic_percent": {"Al": 5.65, "Li": 3.77, "O": 62.34, "Si": 23.73, "Sr": 4.52}, "how_its_cells_were_made": "The learned potential PET-MAD-S 1.6 cooled 6 melts of about 101 atoms (starting temperature 4200 to 4500 K) at 120 K/ps, with its pressure corrected to DFT's, to 45% of their starting temperature, and then to 300 K in a few ps. VASP, in r²SCAN+rVV10 without spin, then relaxed each glass's atoms and volume at 0 K. Springs kept the hot anions from pairing. So fast a quench leaves more disorder than a real glass has, and the composition may really crystallise or unmix.", "cells": 6, "density": {"method": "The volume that VASP's r²SCAN+rVV10 gave after the learned potential's quench.", "known_error": "It was 4% from the measured density (root mean square) in 45 oxide glasses and dense films.", "g_per_cm3": 2.6}, "thermal_conductivity": {"method": "Calculated by the harmonic theory of Allen and Feldman, in r²SCAN+rVV10 without spin, by our plane-wave PAW DFT code. That relaxed each cell's atoms again at its volume, to 0.003 eV/Å, and found its force constants by perturbation theory, at 500 eV and Γ. They were interpolated to 4×4×4 wavevectors, with the long-ranged forces of the Born charges. A mode's diffusivity sums its couplings to the others by the heat flux, and we gave that sum's delta function a Gaussian's standard deviation of 1.4 meV, which is four spacings of the lower half of the modes. The modes have Bose–Einstein statistics, and the structure is frozen at every temperature. Anharmonicity, the long free paths of sound waves, any electrons' heat and a film's interfaces are left out.", "known_error": "It usually reads low, and it failed its check on films. For about 55 bulk oxide glasses at room temperature, it gave a median 0.8 of the measured value, and 0.65 to 1.1 for eight in ten. About a quarter of those were measured as diffusivities, which we multiplied by our own heat capacities. For 19 oxide and nitride films the median was 0.8 too, but that range was 0.5 to 1.6, and it predicted the changes between one laboratory's films no better than assuming none. In–Zn and In–Ga–Zn oxides read 0.45 to 0.75, and no oxide of Hf or Zr could be checked. Other temperatures are nearly unchecked, and the cold values can be much lower still, as Si₃N₄'s was at 100 K.", "numerical_tests": "In tests on three to fourteen oxide cells each, other k-points, a higher cutoff or HSE06 moved the value at 300 K by under 2%. Twice the atoms moved Al₂O₃'s by 2%, and SiO₂'s by −1 ± 8%. VASP's force constants, with our own sum, agreed within 3% in two cells.", "cautions": ["Some of these results are doubtful; see the notes after them."], "at_300_k_w_per_m_k": 0.811, "its_standard_error_over_the_cells": 0.02, "by_cell_at_300_k_w_per_m_k": {"1": 0.79, "2": 0.885, "3": 0.827, "4": 0.74, "5": 0.813, "6": 0.814}, "thermal_diffusivity_at_300_k_mm2_per_s": 0.444, "by_temperature_w_per_m_k": {"100 K": 0.413, "150 K": 0.568, "200 K": 0.675, "250 K": 0.753, "300 K": 0.811, "400 K": 0.891, "500 K": 0.941, "600 K": 0.973}, "notes_on_the_results": {"cautions": ["In cell 5, some interpolated modes away from Γ are imaginary, and are left out."]}}, "minimum_thermal_conductivity": {"method": "Cahill and Pohl's formula, for comparison, with the speeds of sound from Voigt's averages of VASP's r²SCAN+rVV10 elastic constants. For those a learned potential proposed how the ions follow a strain.", "known_error": "For about 75 oxides and nitrides, the value at 300 K was a median 1.0 times the measured one, and 0.7 to 1.6 for eight in ten. Such cells' Young's moduli average about a fifth under the measured ones, so the speeds are probably a tenth low.", "longitudinal_and_transverse_speeds_km_per_s": [5.53, 3.22], "at_300_k_w_per_m_k": 1.0, "at_high_temperature_w_per_m_k": 1.1}, "thermodynamics": {"method": "Our harmonic sums over the same r²SCAN+rVV10 modes of our DFT code, at constant volume.", "known_error": "They weren't checked against measurements. They leave out anharmonicity, expansion, the glass transition and the configurational entropy.", "heat_capacity_j_per_g_k": {"100 K": 0.267, "150 K": 0.409, "200 K": 0.527, "250 K": 0.623, "300 K": 0.703, "400 K": 0.822, "500 K": 0.901, "600 K": 0.954}, "vibrational_entropy_at_300_k_j_per_k_and_mole_of_atoms": 15.7, "zero_point_energy_mev_per_atom": 95.5}, "vibrations": {"method": "Our sums over the same harmonic r²SCAN+rVV10 modes and Allen–Feldman diffusivities of our DFT code, with the cells pooled. A participation ratio is 1 where all atoms share a mode's energy equally.", "known_error": "They weren't checked against measurements. In four cells of various glasses, VASP's wavenumbers agreed within about 5 cm⁻¹ (root mean square). So small a cell describes the lowest band poorly, and overstates a localised mode's participation ratio.", "columns": ["per cent of the modes", "their mean diffusivity in mm²/s", "per cent of the conductivity at 300 K", "their mean participation ratio at Γ", "per cent of the infrared intensity at Γ, by the Born charges of every cell"], "by_wavenumber_per_cm": {"0 to 100": [7.1, 0.773, 19.3, 0.26, 0.5], "100 to 200": [13.5, 0.599, 27.8, 0.4, 1.8], "200 to 300": [12.9, 0.474, 19.4, 0.45, 2.3], "300 to 400": [12.9, 0.392, 14.4, 0.45, 5.8], "400 to 500": [11.8, 0.311, 9.1, 0.44, 10.7], "500 to 600": [6.3, 0.239, 3.1, 0.35, 3.4], "600 to 700": [5.6, 0.258, 2.4, 0.3, 4.6], "700 to 800": [6.6, 0.201, 1.8, 0.27, 7.0], "800 to 900": [3.6, 0.105, 0.4, 0.15, 5.5], "900 to 1000": [5.9, 0.117, 0.5, 0.12, 23.2], "1000 to 1100": [8.1, 0.212, 1.0, 0.2, 23.1], "1100 to 1200": [4.9, 0.242, 0.5, 0.13, 10.0], "1200 to 1300": [0.9, 0.151, 0.0, 0.05, 2.2]}}, "dielectric_response": {"method": "Perturbation theory in r²SCAN+rVV10 by our DFT code, on a shifted 2×2×2 mesh, with the ions' part from the harmonic modes at Γ. One soft mode can dominate that part in a cell, so these are medians over every cell.", "known_error": "These weren't themselves checked against measurements. In 356 oxide cells both constants were a median 2% above those of a method in VASP, whose static constant erred by about 25% against measured oxides. That one was 1.6 to 1.8 times too high for five of nine films with much La or Zr, and only 0.4 to 0.6 of the four highest measured constants, those of Nb₂O₅, SrTa₂O₆, LaLuO₃ and a bismuth borate.", "electronic_dielectric_constant": 2.32, "static_dielectric_constant": 5.89, "mean_born_charges_e": {"Al": 2.65, "Li": 1.05, "O": -1.66, "Si": 3.1, "Sr": 2.41}}, "run_times": ["r²SCAN+rVV10 relaxation, perturbation theory with a field and Allen–Feldman sums in our DFT code, 6 runs (99 to 103 atoms): 416 to 609 s each on 16 vCPUs (AMD EPYC)."]}